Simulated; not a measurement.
{"formula": "H6Si2O", "space_group": "P2_12_12_1", "property": "orbital make-up of the electronic states", "method": {"name": "r²SCAN+rVV10, with Löwdin's projections of the states", "program": "our DFT code", "known_error": "In our tests on 61 crystals, our DFT code and VASP agreed within 0.05 eV on a centre and 1 point on a share nine times in ten, but another choice of orbitals often changes a share by 10 to 60% of itself, and typically moves a centre by 0.1 eV, or by 0.3 for an early metal's d and 0.7 for a metal's p."}, "notes": ["Our DFT code projects the states on free atoms' orbitals, made orthogonal by Löwdin's method, and our own script averages over energy, so counts and shares are approximate.", "A shell's centre is the mean energy of the middle 80% of its filled states, over all its element's atoms, and its marks are the means around their 10% and 90% points. Its count includes its share of the bonds, so a formally empty shell has one too.", "What a shell has below the lowest energy that is counted, as in the 2s bands of N, O and F, is left out, so its count can be short.", "Energies are from the valence-band top, and states are counted down to −12 eV. A shell may have gaps between its marks, so its centre is a mean and needn't be a level. Weight in a distant band can pull a mark far out, and the centre too.", "The shares of the highest filled and the lowest empty state are means over any states that are degenerate with them. Those within 0.3 eV can differ, since a flatter band nearby can outweigh that state.", "The rest of the states lies in shells that aren't named, such as most elements' outer s, or in no orbital, as between the atoms.", "The remaining notes are on the crystal's structure and ground state.", "In a crystal of molecules, the gap in r²SCAN+rVV10 was typically 35 to 45% narrower than by G₀W₀ in our tests."], "structure": {"cell": {"a": 4.499, "b": 7.551, "c": 12.45}, "sites": [["H", "4a", 0.0911, 0.2103, 0.3429], ["H", "4a", 0.0382, 0.1542, 0.5611], ["H", "4a", 0.0594, -0.013, 0.963], ["H", "4a", -0.0019, 0.8466, 0.5082], ["H", "4a", 0.2109, 0.4004, 0.1907], ["H", "4a", 0.2846, 0.7718, 0.2919], ["Si", "4a", 0.0369, 0.2451, 0.2275], ["Si", "4a", 0.2054, 0.9874, 0.5449], ["O", "4a", 0.1463, 0.0692, 0.1601]], "relaxed_in": "r²SCAN+rVV10", "starting_structure": "a measured one from the Crystallography Open Database"}, "values": {"filled_shells": {"H 1s": {"electrons_per_atom": 1.1, "centre_eV": -2.21, "lower_mark_eV": -6.3, "upper_mark_eV": -0.2}, "Si 3p": {"electrons_per_atom": 2.0, "centre_eV": -2.31, "lower_mark_eV": -4.3, "upper_mark_eV": -0.6}, "O 2p": {"electrons_per_atom": 5.2, "centre_eV": -3.02, "lower_mark_eV": -7.7, "upper_mark_eV": -0.3}}, "shares_within_0.3_eV_of_the_valence_band_top_percent": {"H 1s": 50, "O 2p": 34, "Si 3p": 13, "the rest": 3}, "shares_within_0.3_eV_of_the_conduction_band_bottom_percent": {"Si 3p": 64, "H 1s": 5, "O 2p": 1, "the rest": 30}, "shares_of_the_highest_filled_state_percent": {"H 1s": 50, "O 2p": 35, "Si 3p": 13, "the rest": 3}, "shares_of_the_lowest_empty_state_percent": {"Si 3p": 63, "H 1s": 6, "O 2p": 1, "the rest": 31}}, "ground_state": {"method": "r²SCAN+rVV10", "program": "our DFT code", "energy_above_hull_meV_per_atom": 53, "magnetic_order": "none"}, "notes_on_the_results": {"notes": ["The remaining notes are on the crystal's structure and ground state.", "Its volume ends 10% smaller than in the measured structure from which it began. The calculation leaves out thermal and zero-point expansion."]}, "run_times": {"this_property": ["Our DFT code, r²SCAN+rVV10 single point with density of states (36 atoms, 72 k-points, 520-point k-mesh for the density of states): 49 s on 16 vCPUs (AMD EPYC)."]}}